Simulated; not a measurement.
{"formula": "LiAgIrF6", "space_group": "C2/c", "property": "magnetic ground state among collinear orders", "method": {"name": "r²SCAN", "program": "The DFT code, and the DFT code for spin–orbit coupling, in r²SCAN's locally collinear form", "known_error": "On insulators without a U in our tests, it told rightly whether a magnet has a net moment or is an antiferromagnet in 124 of 135, missed measured ordered moments by 0.4 μB on average, and gave an order to 9 of 22 that really have none. Its competing phases and elements may have used any of our builds. Put on one zero, their energies agreed within 0.13 meV per atom in nine of ten, but about one magnetic run in fifty ended in another state."}, "notes": ["The moments are spins alone, and a site's is that within a sphere whose radius is about 0.4 of its atom's shortest bond. That holds only a third to three quarters of a 4d or 5d ion's spin.", "A label such as F1 counts that element's sites, in the structure's order.", "The values with spin–orbit coupling rest on a further run, with no atom moved and the spins started along c. All the others leave it out.", "The ground state's two gaps alone don't show whether spin–orbit coupling has inverted the bands.", "The magnetic orders were compared without spin–orbit coupling, which is strong on Ir, and can change which is lowest."], "caution": "Some of these results are doubtful; see the notes after them.", "structure": {"cell": {"a": 5.291, "b": 8.959, "c": 10.3, "beta": 90.47}, "sites": [["Li", "4e", 0, 0.3201, 0.25], ["Ag", "4a", 0, 0, 0], ["Ir", "4e", 0, 0.6602, 0.25], ["F", "8f", 0.1439, 0.4986, 0.352], ["F", "8f", 0.1716, 0.1924, 0.8554], ["F", "8f", 0.1856, 0.1698, 0.3539]], "relaxed_in": "r²SCAN", "starting_structure": "a calculated one from the Alexandria database"}, "values": {"magnetic_order": "ferromagnetic", "kind_of_order_is_decided_in_this_method": false, "net_moment_μB_per_formula_unit": 1.0, "magnetisation_T": 0.095, "site_moments_μB": {"Ag": 0.06, "Ir": 0.47, "F1": 0.05, "F2": 0.06}, "with_spin_orbit": {"sizes_of_spin_moments_μB": {"Ir": 0.03}, "net_spin_moment_μB_per_formula_unit": 0.08}, "without_it_on_the_same_k_points": {"sizes_of_spin_moments_μB": {"Ir": 0.48}, "net_spin_moment_μB_per_formula_unit": 1.0}, "list_of_orders": [{"order": "parallel spins", "energy_meV_per_magnetic_atom": 0}, {"order": "spins opposed in half of the Ir–Ir pairs at 5.20 Å and none at 5.90 Å", "energy_meV_per_magnetic_atom": 0.6}, {"order": "spins opposed in none of the Ir–Ir pairs at 5.20 Å and all at 5.90 Å", "energy_meV_per_magnetic_atom": 0.8}, {"order": "spins opposed in all of the Ir–Ir pairs at 5.20 Å and all at 5.90 Å", "energy_meV_per_magnetic_atom": 0.9}]}, "ground_state": {"method": "r²SCAN", "program": "The DFT code, and the DFT code for spin–orbit coupling, in r²SCAN's locally collinear form", "energy_above_hull_meV_per_atom": 11}, "notes_on_the_results": {"notes": ["By their coarse meshes of k-points, the list's energies can be several meV off.", "The runs in the list of orders may have filled the orbitals otherwise than the ground state, in which case their energies don't measure only the coupling of its spins.", "The crystal's relaxation began in space group P-31c with 18 atoms in the primitive cell, and didn't keep that symmetry.", "The magnetic order is undecided, since the lowest states are too close to rank with confidence. One of them has opposed spins and no net moment, and the values are for another.", "This is the lowest state found from 20 collinear starts. The list's distances and energies, per Ir, are from rougher runs with fewer k-points, on one structure close to the final one. With the two compared states relaxed and with the full k-points, the best other state (spins opposed in none of the pairs at 5.20 Å and all at 5.90 Å) lies 0.8 meV per Ir higher. The gap depends on the order: in r²SCAN and on the same k-points, another state, with opposed spins and no net moment, has a gap that is 0.12 eV wider. The list leaves out further states, from +1.2 up.", "The starting structure's symmetry leaves electrons in a partly filled degenerate level, so strains that split it were tried too, and led to this state.", "Parallel spins gain 50 meV per Ir on leaving the crystal's symmetry, under which the electrons share a degenerate level's orbitals equally. That comes from filling some of those orbitals rather than others, together with the distortion, and mostly from the filling if the atoms hardly move.", "Without a U, the gap in r²SCAN of a compound with moments on an open d shell can be several times too narrow.", "The two runs' gaps are 0.40 eV with the coupling and 0.15 eV without it. The gap with the coupling is given as it stands, so its difference from the ground state's own gap includes the change of PAW data. The spins' common axis was held where it started, and another may be lower in energy.", "With spin–orbit coupling, Ir's spin density can point many ways within each atom, and r²SCAN has no unique form for that. The run with it takes the locally collinear form, which follows the spin's direction at each point. The gap and Ir's spin can depend strongly on that choice, and on the code. The projected form, which is the DFT code's default and takes only the spin along one axis, tends to give narrower gaps, and the multicollinear form wider ones. None is known to be the most accurate.", "The integral of the spin density's size, whatever its direction, is 1.04 μB per formula unit with the coupling and 1.06 without it."]}}